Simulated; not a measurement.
{"formula": "BaRu4P12", "space_group": "Im-3", "property": "relaxed structure and formation energy", "method": {"name": "r²SCAN", "program": "dft", "known_error": "On compounds other than oxides and halides in our tests, it missed measured formation enthalpies by 0.06 eV per atom and volumes by 1.6% on average. Its competing phases and elements may have used any of our builds. Put on one zero, their energies agreed within 0.13 meV per atom in nine of ten, but about one magnetic run in fifty ended in another state."}, "notes": ["A learned potential took the relaxation's first steps, and DFT finished it. No distortion of lower symmetry was looked for, except any that an order of spins or orbitals brings, so the crystal may be unstable against one.", "The hull is built from a list of measured and predicted phases of these elements, in the same method. Most of those were relaxed by a learned potential and then loosely by DFT, which in a few left the potential's cell as it was.", "In our tests the cohesive energies of 22 transition metals missed by 0.4 eV per atom on average, and a compound carries its elements' errors in proportion.", "The states at the Fermi level are averaged over about 0.1 eV.", "The formation energy is relative to bcc Ba, hcp Ru and black P (measured enthalpies usually start from red P or else from white P, which lies higher).", "Our list of phases has no other structure of this formula, so none was compared."], "values": {"formation_energy_eV_per_atom": -0.674, "energy_above_hull_meV_per_atom": 32, "cohesive_energy_eV_per_atom": 4.66, "band_gap_eV": 0.0, "states_at_fermi_level_per_eV_per_atom": 0.21, "unenhanced_sommerfeld_coefficient_mJ_per_K2_per_mol_of_atoms": 0.5, "density_g_per_cm3": 5.65, "volume_Å3_per_atom": 15.78, "magnetic_order": "none", "dimensions_of_bonding": 3, "is_polar": false, "nearest_neighbours_Å": {"P–P": 2.26, "Ru–P": 2.38, "Ba–P": 3.16}, "neighbours": {"Ba": "12 P at 3.16 Å", "Ru": "6 P at 2.38 Å [RuP₆ octahedron, angles 81 to 99°]", "P": "2 P at 2.26 and 2.35 Å, 2 Ru at 2.38 Å and 1 Ba at 3.16 Å"}, "shortest_distances_of_other_pairs_Å": {"Ba–Ru": 3.52}, "lowest_mixture_of_other_formulas": [{"formula": "RuP3", "space_group": "P-1", "share_of_atoms": 0.471, "formation_energy_eV_per_atom": -0.606, "structure_is_from": "the Materials Project"}, {"formula": "RuP2", "space_group": "Pnnm", "share_of_atoms": 0.353, "formation_energy_eV_per_atom": -0.69, "structure_is_from": "the Materials Project"}, {"formula": "BaP2", "space_group": "P2_1/c", "share_of_atoms": 0.176, "formation_energy_eV_per_atom": -1.002, "structure_is_from": "the Materials Project"}], "energy_above_that_mixture_meV_per_atom": 32}, "structure": {"cell": {"a": 8.126}, "sites": [["Ba", "2a", 0, 0, 0], ["Ru", "8c", 0.25, 0.25, 0.25], ["P", "24g", 0, 0.1446, 0.3609]], "relaxed_in": "r²SCAN", "before_relaxation": {"source": "a guess, made by putting other elements into another crystal's structure, and relaxing or resizing it with learned potentials", "space_group": "Im-3", "cell": {"a": 8.153}, "sites": [["Ba", "2a", 0, 0, 0], ["Ru", "8c", 0.25, 0.25, 0.25], ["P", "24g", 0, 0.1437, 0.3597]]}}, "notes_on_the_results": {"notes": ["Through its 12 P, Ba shares faces with 8 Ru. Through its 6 P, Ru shares faces with 2 Ba, and corners with 6 Ru (Ru–P–Ru 117°).", "The relaxed crystal is itself among the listed phases, one built by analogy with a form of BaRu₄Sb₁₂.", "No moments survive from a start with parallel spins."]}, "run_times": {"relaxation_and_ground_state": ["The learned potential PET-MAD, first guess at the structure, which DFT may not use (17 atoms): 15 s on 4 vCPUs (AMD EPYC).", "r²SCAN single point, 4 runs (17 atoms): from 7 s (5×5×5 k-mesh, light settings) to 12 s (7×7×7 k-mesh) on 4 vCPUs (AMD EPYC), summing to 41 s.", "r²SCAN relaxation (17 atoms, 6×6×6 k-mesh, 5 steps): 8 s on 16 vCPUs (AMD EPYC).", "r²SCAN single point with band energies (17 atoms, 6×6×6 k-mesh, bands at 57 k-points): 9 s on 16 vCPUs (AMD EPYC).", "Together these used 8.3 vCPU-minutes."]}}